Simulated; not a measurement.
{"formula": "Y2CoAu", "space_group": "Amm2", "property": "magnetic ordering temperature, exchange couplings and magnons", "method": {"name": "r²SCAN linear response, with a classical Monte Carlo", "program": "The DFT code and UppASD 6.0.2"}, "notes": ["The spins are turned slightly, with all the electrons free to relax, and the energy is mapped on E = −Σ J e·e over pairs of unit vectors, so a positive J favours parallel spins.", "The Curie–Weiss temperature is much rougher than an ordering temperature, and can have the wrong sign where couplings compete.", "A coupling's neighbours are the number of such pairs that an atom of its first site has, on average.", "An element's sites are numbered as they come in the structure.", "The values leave out spin–orbit coupling.", "The remaining notes are on the crystal's structure and ground state.", "r²SCAN puts the magnetic metals Cr, Fe and Co too low in energy beside many of their compounds, so one that has been made can seem unstable, most of all where that element is among its competing phases.", "r²SCAN can give a metal moments that are too large, or that the real one lacks, and can choose the wrong order."], "caution": "Some of these results are doubtful; see the notes after them.", "structure": {"cell": {"a": 4.512, "b": 3.792, "c": 10.465}, "sites": [["Y", "2a", 0, 0, 0], ["Y", "2b", 0.5, 0, 0.2829], ["Co", "2a", 0, 0, 0.7189], ["Au", "2b", 0.5, 0, 0.5667]], "relaxed_in": "r²SCAN", "starting_structure": "a calculated one from the Open Quantum Materials Database"}, "values": {"neel_temperature_K": 294, "mean_field_temperature_K": 400, "curie_weiss_temperature_K": 308, "model_keeps_the_order": true, "magnon_bandwidth_meV": 267, "fastest_magnon_speed_km_per_s": 33, "mean_spins_by_hirshfeld_partitioning_μB": {"Co": 1.31}, "chief_couplings": [{"pair": "Co–Co", "distance_Å": 3.79, "neighbours": 2, "spins": "parallel", "J_meV": 29.4}, {"pair": "Co–Co", "distance_Å": 4.51, "neighbours": 2, "spins": "parallel", "J_meV": 9.9}, {"pair": "Co–Co", "distance_Å": 5.89, "neighbours": 4, "spins": "parallel", "J_meV": -0.6}, {"pair": "Co–Co", "distance_Å": 7.16, "neighbours": 8, "spins": "opposed", "J_meV": -0.5}, {"pair": "Co–Co", "distance_Å": 7.58, "neighbours": 2, "spins": "parallel", "J_meV": 3.8}, {"pair": "Co–Co", "distance_Å": 9.02, "neighbours": 2, "spins": "parallel", "J_meV": 1.6}]}, "ground_state": {"method": "r²SCAN", "program": "dft", "energy_above_hull_meV_per_atom": 106, "magnetic_order": "antiferromagnetic"}, "notes_on_the_results": {"notes": ["In this calculation it is a metal. The moments on Y2 (0.42 μB) and Au (0.11 μB) count as induced, and not as spins. Induced moments are by Hirshfeld's partitioning. The spins of Co are given the atoms' own moments, by Hirshfeld's partitioning, since the DFT code's figure for the moment that turns with each is much smaller, or of the other sign. The magnons depend on that choice, and are rough.", "All of one atom's couplings add up to: Co +104 meV. In such a sum each counts as positive where it favours this order. The model fades them out between 12 and 24 Å, and each sum is of the faded ones, though the chief couplings are given whole. In the model, parallel spins lie 12 meV per spin above this order, with the structure held.", "In the model this order is stable against every small turn, so no spiral, canting or other order lies lower.", "The magnons are from linear spin-wave theory without anisotropy. The long waves' speed in the slowest direction couldn't be settled. The higher magnons would be broadened by the electrons' spin flips.", "The response is on a k-mesh of 715 points, with a smearing of 0.1 eV.", "A metal's distant couplings converge slowly. In our test on 142 metals of up to 16 atoms, by the force theorem, a k-mesh 1.5 times as fine, with the couplings faded out by 36 Å, changed the mean-field temperature by a median 1%. It changed those stiffnesses and magnon speeds that we would give as values by a median 3%, and one in ten by over 14%, and it reversed the order's stability against small turns in 9 of the metals."]}, "run_times": {"this_property": ["r²SCAN single point (8 atoms, 80 k-points, spin-polarised, light settings): 16 s on 4 vCPUs (Intel Xeon).", "r²SCAN single point with exchange couplings (8 atoms, 715 k-points, spin-polarised): 11 min on 16 vCPUs (Intel Xeon).", "UppASD, classical Heisenberg Monte Carlo temperature scan with the model's ground state and spin waves (2 spins and 662 couplings per cell, supercells of some thousands of spins): 4.8 min on 2 vCPUs (AMD EPYC).", "Together these used 3.2 vCPU-hours."]}}